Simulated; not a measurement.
{"formula": "Sr11InSb9", "space_group": "Iba2", "property": "surface energy and band edges", "of": {"face": "(1 0 1)", "terminations": ["Sb, with SrSb at 0.30 Å beneath it as cut", "Sr, with Sr at 0.30 Å and Sb at 0.54 Å beneath it as cut"]}, "method": {"name": "r²SCAN+rVV10 on a slab, with HSE06 for the band edges that are marked so", "program": "dft", "known_error": "We haven't tested such a face's values against measurement."}, "notes": ["The slab's two sides differ, so its energy and stress are their means, and any pair of numbers is in the order of the terminations.", "The slab is bare and stoichiometric. A learned potential (PET-OMat) chose its cut and starting positions, from which r²SCAN+rVV10 relaxed it, with its middle held. A reconstruction may have been missed.", "The values leave out spin–orbit coupling.", "The remaining notes are on the crystal's structure and ground state.", "Without spin–orbit coupling, a narrow gap in r²SCAN+rVV10 of a compound of Sb, Te, Hg or Tl can be too wide as well as too narrow."], "caution": "Some of these results are doubtful; see the notes after them.", "structure": {"cell": {"a": 12.423, "b": 13.13, "c": 17.573}, "sites": [["Sr", "4a", 0, 0, 0], ["Sr", "8c", 0.0734, 0.2777, 0.0219], ["Sr", "8c", 0.0902, 0.2727, 0.3381], ["Sr", "8c", 0.1589, 0.1739, 0.6797], ["Sr", "8c", 0.1835, 0.4464, 0.5514], ["Sr", "8c", 0.1855, 0.442, 0.8098], ["In", "4a", 0, 0, 0.2862], ["Sb", "4b", 0, 0.5, 0.4286], ["Sb", "8c", 0.0339, 0.396, 0.1828], ["Sb", "8c", 0.1291, 0.1164, 0.1767], ["Sb", "8c", 0.1464, 0.1385, 0.8684], ["Sb", "8c", 0.1766, 0.1782, 0.4974]], "relaxed_in": "r²SCAN+rVV10", "starting_structure": "a measured one from the Crystallography Open Database", "slab": {"atoms": 126, "thickness_A": 30.4, "surface_cell": {"a": 12.6, "b": 12.6, "gamma": 117.2}}}, "values": {"mean_surface_energy_J_per_m2": 0.77, "ionisation_energy_eV": null, "electron_affinity_eV": null, "mean_tensile_surface_stress_averaged_over_directions_N_per_m": 0.5, "outer_atoms_move_out_from_slab_middle_A": [{"Sb": 0.0}, {"Sr": -0.24}]}, "ground_state": {"method": "r²SCAN+rVV10", "program": "dft", "energy_above_hull_meV_per_atom": 0, "magnetic_order": "none"}, "notes_on_the_results": {"notes": ["Once relaxed, the slab seems to have an electric field inside, which tilts its levels from one face to the other. So its levels are unreliable, and aren't given as values.", "The slab has a gap of at most 0.3 eV, because its faces have states of their own or charge passes between them. Moments or a larger reconstruction could widen the gap and lower the energy.", "The cut breaks 14.9 Sr–Sb (3.21 to 3.81 Å) and 0.7 In–Sb (2.93 Å) bonds per nm², besides 5.0 Sr–Sr (3.78 to 4.10 Å), 2.1 Sr–Sb (3.92 to 4.04 Å) and 0.7 Sr–In (3.55 Å) contacts, for the two new faces together.", "Another cut of this face gives 0.84 J/m², as the mean of its two sides."]}, "run_times": {"this_property": ["The learned potential PET-OMat, first guess at the structure, which DFT may not use (42 atoms): 10 s on 4 vCPUs (Intel Xeon).", "The learned potential PET-OMat, screening and relaxations of candidate slabs, 3 runs (at most 128 atoms): from 66 s (1 face) to 5.8 min (12 faces) on 16 vCPUs (AMD EPYC), summing to 9.4 min.", "r²SCAN+rVV10 relaxation in a fixed cell, 8 runs (cell with vacuum): from 34 s (42 atoms, 4 k-points, 6 steps) to 11 min (126 atoms, 9 k-points, 6 steps) on 16 vCPUs (AMD EPYC), summing to 31 min.", "r²SCAN+rVV10 single point, 21 runs: from 20 s (42 atoms, 12 k-points) to 7.2 min (126 atoms, 9 k-points, cell with vacuum) on 16 vCPUs (AMD EPYC), summing to 54 min.", "r²SCAN+rVV10 single point, 3 runs (126 atoms, 25 k-points, cell with vacuum): 6.5 to 14 min each on 32 vCPUs, summing to 28 min.", "r²SCAN+rVV10 single point with band energies, 4 runs: from 13 s (42 atoms, 2×2×2 k-mesh, bands at 1 k-point) to 15 min (126 atoms, 9 k-points, bands at 14 k-points, cell with vacuum) on 16 vCPUs (AMD EPYC), summing to 21 min.", "r²SCAN+rVV10 single point with band energies (126 atoms, 25 k-points, bands at 14 k-points, cell with vacuum): 15 min on 32 vCPUs (AMD EPYC).", "HSE06 single point (42 atoms, 4 k-points): 34 s on 32 vCPUs (AMD EPYC).", "HSE06 single point, 2 runs (84 atoms, 4 k-points, cell with vacuum): 10 to 11 min each on 16 vCPUs (AMD EPYC).", "Together these used 60 vCPU-hours.", "These runs were for 5 cuts of its faces together."]}}